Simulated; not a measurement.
{"formula": "Sr2Pd15Au2", "space_group": "R-3m", "property": "relaxed structure and formation energy", "method": {"name": "r²SCAN", "program": "dft", "known_error": "On alloys and other crystals with few anions or none in our tests, it missed measured formation enthalpies by 0.05 eV per atom and volumes by 1.5% on average. Its competing phases and elements may have used any of our builds. Put on one zero, their energies agreed within 0.13 meV per atom in nine of ten, but about one magnetic run in fifty ended in another state."}, "notes": ["A learned potential took the relaxation's first steps, and DFT finished it. No distortion of lower symmetry was looked for, except any that an order of spins or orbitals brings, so the crystal may be unstable against one.", "The values with spin–orbit coupling rest on a further run, with no atom moved. All the others leave it out.", "The hull is built from a list of measured and predicted phases of these elements, in the same method. Most of those were relaxed by a learned potential and then loosely by DFT, which in a few left the potential's cell as it was.", "In our tests the cohesive energies of 22 transition metals missed by 0.4 eV per atom on average, and a compound carries its elements' errors in proportion.", "The states at the Fermi level are averaged over about 0.1 eV.", "A label such as Pd1 counts that element's sites, in the structure's order.", "The formation energy is relative to fcc Sr (ferromagnetic in r²SCAN, unlike the real metal; the moments lower that metal by about 8 meV per Sr atom), fcc Pd (ferromagnetic in r²SCAN, unlike the real metal; the moments lower that metal by about 10 meV per Pd atom) and fcc Au.", "Our list of phases has no other structure of this formula, so none was compared."], "values": {"formation_energy_eV_per_atom": -0.247, "energy_above_hull_meV_per_atom": 37, "cohesive_energy_eV_per_atom": 4.03, "band_gap_eV": 0.0, "states_at_fermi_level_per_eV_per_atom": 1.04, "unenhanced_sommerfeld_coefficient_mJ_per_K2_per_mol_of_atoms": 2.45, "density_g_per_cm3": 10.84, "volume_Å3_per_atom": 17.45, "magnetic_order": "none", "formation_energy_with_spin_orbit_eV_per_atom": -0.247, "band_gap_with_spin_orbit_eV": 0.0, "states_at_fermi_level_with_spin_orbit_per_eV_per_atom": 1.05, "dimensions_of_bonding": 3, "is_polar": false, "nearest_neighbours_Å": {"Pd–Pd": 2.65, "Au–Au": 2.75, "Sr–Au": 3.24}, "neighbours": {"Sr": "1 Au at 3.24 Å and 18 Pd at 3.25 to 3.56 Å", "Pd1": "8 Pd (4 at 2.65 and 4 at 2.68 Å), 2 Au at 2.80 Å and 2 Sr at 3.56 Å [icosahedron]", "Pd2": "8 Pd (2 at 2.65, 2 at 2.76 and 4 at 2.79 Å), 2 Au at 3.09 Å and 2 Sr at 3.25 Å", "Pd3": "8 Pd (2 at 2.66, 2 at 2.68 and 4 at 2.79 Å), 1 Au at 2.88 Å and 3 Sr (1 at 3.30, 1 at 3.47 and 1 at 3.50 Å) [distorted icosahedron]", "Au": "1 Au at 2.75 Å, 12 Pd (3 at 2.80, 3 at 2.88 and 6 at 3.09 Å) and 1 Sr at 3.24 Å"}, "lowest_mixture_of_other_formulas": [{"formula": "Pd", "share_of_atoms": 0.368}, {"formula": "SrPd5", "space_group": "P6/mmm", "share_of_atoms": 0.316, "formation_energy_eV_per_atom": -0.382, "structure_is_from": "the Materials Project"}, {"formula": "SrPd3Au2", "space_group": "P6/mmm", "share_of_atoms": 0.316, "formation_energy_eV_per_atom": -0.519, "structure_is_from": "OQMD"}], "energy_above_that_mixture_meV_per_atom": 37}, "structure": {"cell": {"a": 9.226, "c": 13.493}, "sites": [["Sr", "6c", 0, 0, 0.3417], ["Pd", "9d", 0.5, 0, 0.5], ["Pd", "18f", 0.2994, 0, 0], ["Pd", "18h", 0.1653, 0.8347, 0.4882], ["Au", "6c", 0, 0, 0.1019]], "relaxed_in": "r²SCAN", "before_relaxation": {"source": "a calculated one from the Alexandria database", "space_group": "R-3m", "cell": {"a": 9.322, "c": 13.64}, "sites": [["Sr", "6c", 0, 0, 0.3414], ["Pd", "9d", 0.5, 0, 0.5], ["Pd", "18f", 0.3003, 0, 0], ["Pd", "18h", 0.1654, 0.8346, 0.4882], ["Au", "6c", 0, 0, 0.1019]]}}, "notes_on_the_results": {"notes": ["No lower state came from starting with parallel or opposed spins."]}, "run_times": {"relaxation_and_ground_state": ["The learned potential PET-MAD, first guess at the structure, which DFT may not use (19 atoms): 11 s on 4 vCPUs (Intel Xeon).", "r²SCAN single point, 2 runs (19 atoms): 10 s (108 k-points, light settings) and 39 s (32 k-points, spin-polarised) on 4 vCPUs.", "r²SCAN single point, 10 runs (19 atoms): from 10 s to 83 s (both of those: 108 k-points, spin-polarised, light settings) on 16 vCPUs, summing to 4.3 min.", "r²SCAN relaxation (19 atoms, 112 k-points, 5 steps): 14 s on 16 vCPUs (Intel Xeon).", "r²SCAN single point with band energies (19 atoms, 175 k-points, bands at 100 k-points): 32 s on 16 vCPUs (Intel Xeon).", "r²SCAN single point with density of states (19 atoms, 80 k-points, 640-point k-mesh for the density of states): 12 s on 16 vCPUs (AMD EPYC).", "r²SCAN+SOC single point with density of states (19 atoms, 80 k-points, 640-point k-mesh for the density of states): 84 s on 16 vCPUs (Intel Xeon).", "Together these used 1.9 vCPU-hours."]}}